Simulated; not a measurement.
{"formula": "Ba2NF", "space_group": "P-3m1", "property": "elastic stiffness", "method": {"name": "r²SCAN, from the stresses under strains of about 1% with the atoms relaxed, at 0 K", "program": "dft", "known_error": "In our tests of r²SCAN on semiconductors and insulators without moments, the bulk modulus was typically 6% from the measured one (167 crystals), and the shear modulus 4%, mostly too high (57)."}, "notes": ["The constants are the independent ones, in Voigt's notation, with x along a and y in the plane of a and b.", "The first three moduli are a polycrystal's, as Hill's means of Reuss's and Voigt's bounds, and they give the sound speeds and the Debye temperature. The hydrostatic bulk modulus is a single crystal's, in the limit of zero pressure. The minimum conductivity is Cahill's estimate of what vibrations alone would carry in the same solid fully disordered, at high temperature, and isn't the crystal's.", "An elastically stable crystal can still have unstable vibrations.", "The remaining notes are on the crystal's structure and ground state.", "The gap in r²SCAN is typically 20 to 30% too narrow, by our tests."], "structure": {"cell": {"a": 3.87, "c": 6.851}, "sites": [["Ba", "2d", "1/3", "2/3", 0.2251], ["N", "1a", 0, 0, 0], ["F", "1b", 0, 0, 0.5]], "relaxed_in": "r²SCAN", "starting_structure": "a calculated one from the Alexandria database"}, "values": {"bulk_modulus_GPa": 50.7, "shear_modulus_GPa": 21.5, "young_modulus_GPa": 56.5, "poisson_ratio": 0.31, "elastically_stable": true, "elastic_constants_GPa": {"C11": 86.1, "C12": 48.0, "C13": 21.6, "C33": 102, "C44": 17.2, "C14": 2.7}, "density_g_per_cm3": 5.75, "hydrostatic_bulk_modulus_GPa": 50.7, "bulk_modulus_bounds_GPa": [50.7, 50.8], "shear_modulus_bounds_GPa": [20.0, 22.9], "universal_anisotropy_index": 0.73, "bulk_over_shear_modulus": 2.36, "young_moduli_along_x_y_z_GPa": [57.4, 57.4, 95.4], "linear_compressibilities_along_x_y_z_per_TPa": [6.31, 6.31, 7.1], "longitudinal_sound_speed_km_per_s": 3.72, "transverse_sound_speed_km_per_s": 1.93, "mean_sound_speed_km_per_s": 2.16, "debye_temperature_K": 229, "minimum_lattice_thermal_conductivity_W_per_m_K": 0.53}, "ground_state": {"method": "r²SCAN", "program": "dft", "energy_above_hull_meV_per_atom": 0, "magnetic_order": "none"}, "run_times": {"this_property": ["r²SCAN relaxation in a fixed cell for the elastic constants, 4 runs (4 atoms, 243 k-points, 3 steps): 18 to 20 s each on 4 vCPUs (Intel Xeon), summing to 77 s."]}}